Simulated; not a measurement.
{"formula": "BaAuZn2Ga", "space_group": "Imm2", "property": "electric field gradients and quadrupole couplings", "method": {"name": "r²SCAN", "program": "dft", "known_error": "These runs use's own PAW data, which differ from the ground state's."}, "notes": ["The gradients are for atoms at rest. Vzz is the tensor's principal value of largest size. A coupling is the size of eQVzz/h, for the isotope's tabulated quadrupole moment Q (Stone, IAEA, INDC(NDS)-0833, 2021). A site's number counts its element's sites in the structure's order.", "Spin–orbit coupling is left out, which can move the gradients at and beside Au. In our tests it moved some heavy elements' by next to nothing, and Bi's in Bi₂Se₃ by over half."], "caution": "Some of these results are doubtful; see the notes after them.", "structure": {"cell": {"a": 4.677, "b": 4.718, "c": 10.167}, "sites": [["Ba", "2a", 0, 0, 0], ["Au", "2b", 0, 0.5, 0.2544], ["Zn", "2a", 0, 0, 0.63], ["Zn", "2b", 0, 0.5, 0.7519], ["Ga", "2a", 0, 0, 0.3692]], "relaxed_in": "r²SCAN", "starting_structure": "a calculated one from the Alexandria database"}, "values": {"sites": {"Ba": {"Vzz_1e21_V_per_m2": -2.36, "asymmetry": 0.56, "isotope": "137Ba", "quadrupole_coupling_size_MHz": 13.4, "highest_NQR_line_MHz": 7.07}, "Au": {"Vzz_1e21_V_per_m2": 28.5, "asymmetry": 0.47, "Vzz_axis": "along c", "isotope": "197Au", "quadrupole_coupling_size_MHz": 377, "highest_NQR_line_MHz": 195}, "Zn1": {"Vzz_1e21_V_per_m2": 1.51, "asymmetry": 0.52, "isotope": "67Zn", "quadrupole_coupling_size_MHz": 4.44, "highest_NQR_line_MHz": 1.27}, "Zn2": {"Vzz_1e21_V_per_m2": 1.48, "asymmetry": 0.8, "isotope": "67Zn", "quadrupole_coupling_size_MHz": 4.37, "highest_NQR_line_MHz": 1.19}, "Ga": {"Vzz_1e21_V_per_m2": -2.54, "asymmetry": 0.03, "isotope": "69Ga", "quadrupole_coupling_size_MHz": 10.5, "highest_NQR_line_MHz": 5.24}}}, "ground_state": {"method": "r²SCAN", "program": "dft", "energy_above_hull_meV_per_atom": 81, "magnetic_order": "none"}, "notes_on_the_results": {"notes": ["By Löwdin's projections in the DFT code, Au's d orbitals hold 9.70 electrons, and dxy + dx²−y² − (dxz + dyz)/2 − dz² is −0.01, with z along the axis of Vzz. These counts move charge from anions to cations, so they compare only between sites with like neighbours, and to about 0.03 electron. A positive imbalance makes Vzz more positive, but uneven p orbitals, which aren't counted, often outweigh it.", "The gradient at Au is less sure than the known error says. Those of linear gold(I) were 11 to 38% too small, and those of square-planar gold(III) up to 1.9 mm/s off, most of all where the measured one is near zero.", "At Ba, Zn1, Zn2 and Ga, a coarser mesh of k-points may change the gradient by up to a quarter, or by 0.04 × 10²¹ V/m² where it is small."]}, "run_times": {"this_property": ["r²SCAN single point with electric field gradients (5 atoms, 3,888 k-points): 75 s on 4 vCPUs (Intel Xeon).", "r²SCAN single point with electric field gradients on a coarser k-mesh as a check (5 atoms, 2,000 k-points): 68 s on 4 vCPUs (Intel Xeon).", "r²SCAN single point (5 atoms, 864 k-points): 62 s on 4 vCPUs (Intel Xeon).", "Together these used 14 vCPU-minutes."]}}